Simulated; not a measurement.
{"formula": "Sr2RuTaO6", "space_group": "C2/m", "property": "band gap", "method": {"name": "HSE06, without phonons or spin–orbit coupling", "program": "dft", "known_error": "In our one test on a magnet of a 4d or 5d metal HSE06's gap was about 2 eV wider than the measured one, and in 44 magnetic insulators of 3d metals it missed by 0.7 eV on average."}, "notes": ["The least direct gap is taken within one spin.", "HSE06's band edges were sought on its k-mesh, at points where the ground state's bands lie at or near their edges, and where its own levels pointed to a narrower gap. So a place that symmetry doesn't fix is usually taken from those bands, and is only rough.", "HSE06 with spin–orbit coupling isn't set up here for magnets.", "Spin–orbit coupling, which is left out, may change this gap.", "An atomic sphere holds only a third to three quarters of a 4d or 5d ion's spin.", "Coordinates of k are in the reciprocal axes of the conventional cell.", "The remaining notes are on the crystal's structure and ground state.", "Without a U, r²SCAN can turn an insulating oxide or halide with moments into a metal.", "The magnetic orders were compared without spin–orbit coupling, which is strong on Ru, and can change which is lowest.", "r²SCAN can give a metal moments that are too large, or that the real one lacks, and can choose the wrong order."], "caution": "Some of these results are doubtful; see the notes after them.", "structure": {"cell": {"a": 9.75, "b": 5.601, "c": 5.684, "beta": 125.83}, "sites": [["Sr", "4i", 0.252, 0, 0.7495], ["Ru", "2a", 0, 0, 0], ["Ta", "2d", 0, 0.5, 0.5], ["O", "4i", 0.2524, 0, 0.203], ["O", "8j", 0.0255, 0.2526, 0.2803]], "relaxed_in": "r²SCAN", "starting_structure": "a calculated one, made by putting other elements into a structure from the Materials Project or the Crystallography Open Database and relaxing it with the learned potential PET-OMat"}, "values": {"band_gap_eV": 0.42, "gap_type": "indirect", "valence_top_at": "zone-boundary point k = (1, 0, 0)", "conduction_bottom_at": "Γ", "least_direct_gap_eV": 1.8, "least_direct_gap_at": "near k = (0.27, 0.27, −0.27)", "band_gap_with_spin_orbit_eV": null, "sizes_of_the_largest_moments_within_atomic_spheres_μB": {"Ru": 0.63}}, "ground_state": {"method": "r²SCAN", "program": "dft", "energy_above_hull_meV_per_atom": 15, "band_gap_eV": 0.0, "band_gap_with_spin_orbit_eV": 0.0, "magnetic_order": "ferromagnetic"}, "notes_on_the_results": {"notes": ["Both edges belong to the minority spin.", "HSE06 can hold up moments and open a false gap in a compound of a 4d or 5d metal that is really a metal, as many ruthenates and molybdates are."]}, "run_times": {"this_property": ["HSE06 single point with band energies, 2 runs (10 atoms, 5×5×5 k-mesh, spin-polarised): 1.8 min (bands at 14 k-points) and 1.9 min (bands at 8 k-points) on 16 vCPUs (AMD EPYC).", "PBEsol+U single point, 2 runs (10 atoms, 3×3×3 k-mesh, spin-polarised): 6 to 9 s each on 4 vCPUs (AMD EPYC).", "PBEsol+U search for the lowest filling of the orbitals (10 atoms, 3×3×3 k-mesh, spin-polarised, light settings): 62 s on 4 vCPUs (AMD EPYC).", "HSE06 single point with band energies (10 atoms, 5×5×5 k-mesh, bands at 8 k-points, spin-polarised): 4.2 min on 16 vCPUs (AMD EPYC).", "Together these used 2.2 vCPU-hours."]}}